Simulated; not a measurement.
{"series": "the passivants of one O vacancy (at O74, a vacancy of O) in a stack of amorphous Al₂O₃ on amorphous In₃GaZn₂O₈, by the passivant", "what_changes": "the passivant", "about": "These values are gathered from the members' own records, and the series may have further members that aren't given here. A pair of members is compared in the methods that have both. The methods disagree on it if two put it in opposite orders, each by more than any stated margin, and it's otherwise too close to tell if one is within that margin. Signs are counted likewise. A percentage is null where the mean size is within the margin. Agreement between methods doesn't show that they're right.", "quantities": [{"quantity": "the binding energy against the free atoms or radicals, in eV, with the Fermi level at mid-gap in amorphous In₃GaZn₂O₈", "methods_and_checks": ["Plane-wave PAW DFT, with waves that fade out about a cutoff of 510 eV and end at 561, the one k-point (¼, ¼, ¼) and 0.01 eV of Gaussian smearing. The meta-GGA r²SCAN and the screened hybrid HSE06 each relaxed all the atoms, at a fixed lattice. The learned potential PET-MAD proposed the forms. Each defect is in its lowest held charge, and a group such as OH is whole unless a note says otherwise. A layer's band edges are calculated apart, in the same functional on a k-mesh, and lined up by the potential at its inner atoms. They are the bulk material's, and lack a thin layer's confinement, though a monolayer's are those of the lone sheet. A crystal's have r²SCAN's shift from spin–orbit coupling, which nothing else has, and a glass's lie in the tails of its bands. Against 10 measured activation energies of H₂'s reaction with dangling bonds and of the H's loss, with zero-point terms, HSE06 was 0.35 eV off on average (16% of their size). That missed our marks, but beat predicting no change between like cases. The others' mean misses were: HISS 0.36 eV (17%), r²SCAN 0.39 eV (18%). At the Si and Ge of a channel, its barriers counted from H₂ in the gas were on average 0.33 eV too low (21%), and its energies to free an H atom 0.48 eV too high (18%). Some of the measured barriers count from H₂ dissolved in the oxide, which could move that first error by 0.1 eV (6%) either way. Those are all in Si, SiGe, SiC or SiO₂, and no other material's, passivant's or step's energy was checked. r²SCAN's anharmonic X–H stretches were on average 2.6% from 12 measured ones, some of them on free surfaces. That failed our check, as it did no better between like cases than predicting no change. Against 10 measured levels of dangling bonds at Si and SiC under SiO₂, HSE06 was 0.58 eV off on average (28% of the gap). That failed our check, as it did no better between like cases than predicting no change. On Si its +1/0 levels were on average 0.31 eV too low (28%), and its 0/−1 levels 0.13 eV too high (12%). On SiC those of a C adatom over a second-layer C, which may not be the measured centre, were 2.01 eV too high (62%). Against 46 measured levels of main-group defects in bulk crystals, placed in the middle of such stacks' channels, HSE06 gave a value for 43, and was 0.13 eV off on average (7% of the gap). That missed our marks, but beat predicting no change between like cases. Against 24 measured levels of transition metals placed likewise, HSE06 was 0.18 eV off on average (13% of the gap). That passed our check. Against 9 measured levels in insulators, which are less surely assigned, HSE06 gave a value for 7, and was 0.54 eV off on average (8% of the insulator's calculated gap), mostly too low. That missed our marks, but beat predicting no change between like cases. Against 36 measured valence offsets at insulators, HSE06 was 0.73 eV off on average (36% of their size), mostly too low. That missed our marks, but beat predicting no change between like cases. HSE06's isotropic hyperfine couplings were a median of 22% from 9 measured ones. That missed our marks, but beat predicting no change between like cases."], "members": [{"member": "2 F", "note": "At mid-gap HSE06 has the charge +2 when bare, and 0 with the passivant. Bare: In HSE06's charge +2 every held start rebonded, so that the defect left the site at which it was made, or spread into the glass. A level to a charge that stayed includes that rearrangement, which needn't be undone when the carrier returns.", "HSE06": 7.03, "HISS": 7.15, "r²SCAN": 8.43}, {"member": "2 H", "note": "At mid-gap HSE06 has the charge +2 when bare, and +4 with the passivant. In HSE06's charge +4 the passivant has left the vacancy's neighbours, and bonds only to O138 and O268. That charge's energies and levels are those of the open vacancy with the passivant beside it. In HSE06's charge +3 the passivant has left the vacancy's neighbours, and bonds only to O138 and O268. That charge's energies and levels are those of the open vacancy with the passivant beside it. In HSE06's charge +2 the passivant has left the vacancy's neighbours, and bonds only to O138 and O268. That charge's energies and levels are those of the open vacancy with the passivant beside it. Bare: In HSE06's charge +2 every held start rebonded, so that the defect left the site at which it was made, or spread into the glass. A level to a charge that stayed includes that rearrangement, which needn't be undone when the carrier returns. With the passivant: In HSE06 these atoms have left their sites in the clean stack, by up to 2.0 Å: in charge +4, +3 and +2, In3. The energies and levels of such a charge include that rearrangement.", "HSE06": 6.73, "HISS": 6.63, "r²SCAN": 6.43}, {"member": "F", "note": "At mid-gap HSE06 has the charge +2 when bare, and +1 with the passivant. Bare: In HSE06's charge +2 every held start rebonded, so that the defect left the site at which it was made, or spread into the glass. A level to a charge that stayed includes that rearrangement, which needn't be undone when the carrier returns.", "HSE06": 4.09, "HISS": 4.15, "r²SCAN": 4.82}, {"member": "H", "note": "At mid-gap HSE06 has the charge +2 when bare, and +3 with the passivant. In HSE06's charge +3 the passivant has left the vacancy's neighbours, and bonds only to O268. The stack's own O268 lies within 1.2 Å of the vacant site, so that charge's energies and levels aren't those of an open vacancy. In HSE06's charge +2 the passivant has left the vacancy's neighbours, and bonds only to O268. That charge's energies and levels are those of the open vacancy with the passivant beside it. In HSE06's charge +1 the passivant has left the vacancy's neighbours, and bonds only to O268. That charge's energies and levels are those of the open vacancy with the passivant beside it. Bare: In HSE06's charge +2 every held start rebonded, so that the defect left the site at which it was made, or spread into the glass. A level to a charge that stayed includes that rearrangement, which needn't be undone when the carrier returns. With the passivant: In r²SCAN charge +3 lies 0.31 eV lower, by its relaxation alone, once the defect has moved to a site nearby, which isn't counted here. With the passivant: In HSE06 these atoms have left their sites in the clean stack, by up to 2.8 Å: in charge +3, O104 and O268. The energies and levels of such a charge include that rearrangement. With the passivant: In charge +3 the atoms ended in different forms in HSE06 and r²SCAN, so part of their difference is one of structure. With the passivant: In HSE06's charge +3 the stack has rebonded well beyond the defect, and an atom over 5 Å away has moved by over 1 Å. Its energy and levels include that rearrangement."}, {"member": "N", "note": "At mid-gap HSE06 has the charge +2 when bare, and +5 with the passivant. Bare: In HSE06's charge +2 every held start rebonded, so that the defect left the site at which it was made, or spread into the glass. A level to a charge that stayed includes that rearrangement, which needn't be undone when the carrier returns. With the passivant: In HSE06 these atoms have left their sites in the clean stack, by up to 3.0 Å: in charge +5, +4 and +3, In40 and O138; in charge +2, O138. The energies and levels of such a charge include that rearrangement. With the passivant: In charge +1 the atoms ended in different forms in HSE06 and r²SCAN, so part of their difference is one of structure. With the passivant: In HSE06's charge +5, +4 and +3 the stack has rebonded well beyond the defect, and an atom over 5 Å away has moved by over 1 Å. Its energy and levels include that rearrangement. With the passivant: In HSE06 the far atoms' potential fits the model of charge +5 poorly, so its correction is less sure.", "HISS": 4.16, "r²SCAN": 3.36}]}, {"quantity": "the energy that passivation takes up, in eV, with atoms exchanged with their elements and the Fermi level at mid-gap in amorphous In₃GaZn₂O₈", "methods_and_checks": ["Plane-wave PAW DFT, with waves that fade out about a cutoff of 510 eV and end at 561, the one k-point (¼, ¼, ¼) and 0.01 eV of Gaussian smearing. The meta-GGA r²SCAN and the screened hybrid HSE06 each relaxed all the atoms, at a fixed lattice. The learned potential PET-MAD proposed the forms. Each defect is in its lowest held charge, and a group such as OH is whole unless a note says otherwise. A layer's band edges are calculated apart, in the same functional on a k-mesh, and lined up by the potential at its inner atoms. They are the bulk material's, and lack a thin layer's confinement, though a monolayer's are those of the lone sheet. A crystal's have r²SCAN's shift from spin–orbit coupling, which nothing else has, and a glass's lie in the tails of its bands. Against 10 measured activation energies of H₂'s reaction with dangling bonds and of the H's loss, with zero-point terms, HSE06 was 0.35 eV off on average (16% of their size). That missed our marks, but beat predicting no change between like cases. The others' mean misses were: HISS 0.36 eV (17%), r²SCAN 0.39 eV (18%). At the Si and Ge of a channel, its barriers counted from H₂ in the gas were on average 0.33 eV too low (21%), and its energies to free an H atom 0.48 eV too high (18%). Some of the measured barriers count from H₂ dissolved in the oxide, which could move that first error by 0.1 eV (6%) either way. Those are all in Si, SiGe, SiC or SiO₂, and no other material's, passivant's or step's energy was checked. r²SCAN's anharmonic X–H stretches were on average 2.6% from 12 measured ones, some of them on free surfaces. That failed our check, as it did no better between like cases than predicting no change. Against 10 measured levels of dangling bonds at Si and SiC under SiO₂, HSE06 was 0.58 eV off on average (28% of the gap). That failed our check, as it did no better between like cases than predicting no change. On Si its +1/0 levels were on average 0.31 eV too low (28%), and its 0/−1 levels 0.13 eV too high (12%). On SiC those of a C adatom over a second-layer C, which may not be the measured centre, were 2.01 eV too high (62%). Against 46 measured levels of main-group defects in bulk crystals, placed in the middle of such stacks' channels, HSE06 gave a value for 43, and was 0.13 eV off on average (7% of the gap). That missed our marks, but beat predicting no change between like cases. Against 24 measured levels of transition metals placed likewise, HSE06 was 0.18 eV off on average (13% of the gap). That passed our check. Against 9 measured levels in insulators, which are less surely assigned, HSE06 gave a value for 7, and was 0.54 eV off on average (8% of the insulator's calculated gap), mostly too low. That missed our marks, but beat predicting no change between like cases. Against 36 measured valence offsets at insulators, HSE06 was 0.73 eV off on average (36% of their size), mostly too low. That missed our marks, but beat predicting no change between like cases. HSE06's isotropic hyperfine couplings were a median of 22% from 9 measured ones. That missed our marks, but beat predicting no change between like cases."], "members": [{"member": "2 F", "note": "At mid-gap HSE06 has the charge +2 when bare, and 0 with the passivant. Bare: In HSE06's charge +2 every held start rebonded, so that the defect left the site at which it was made, or spread into the glass. A level to a charge that stayed includes that rearrangement, which needn't be undone when the carrier returns.", "HSE06": -5.48, "HISS": -5.86, "r²SCAN": -6.72}, {"member": "2 H", "note": "At mid-gap HSE06 has the charge +2 when bare, and +4 with the passivant. In HSE06's charge +4 the passivant has left the vacancy's neighbours, and bonds only to O138 and O268. That charge's energies and levels are those of the open vacancy with the passivant beside it. In HSE06's charge +3 the passivant has left the vacancy's neighbours, and bonds only to O138 and O268. That charge's energies and levels are those of the open vacancy with the passivant beside it. In HSE06's charge +2 the passivant has left the vacancy's neighbours, and bonds only to O138 and O268. That charge's energies and levels are those of the open vacancy with the passivant beside it. Bare: In HSE06's charge +2 every held start rebonded, so that the defect left the site at which it was made, or spread into the glass. A level to a charge that stayed includes that rearrangement, which needn't be undone when the carrier returns. With the passivant: In HSE06 these atoms have left their sites in the clean stack, by up to 2.0 Å: in charge +4, +3 and +2, In3. The energies and levels of such a charge include that rearrangement.", "HSE06": -2.2, "HISS": -2.1, "r²SCAN": -1.76}, {"member": "F", "note": "At mid-gap HSE06 has the charge +2 when bare, and +1 with the passivant. Bare: In HSE06's charge +2 every held start rebonded, so that the defect left the site at which it was made, or spread into the glass. A level to a charge that stayed includes that rearrangement, which needn't be undone when the carrier returns.", "HSE06": -3.31, "HISS": -3.51, "r²SCAN": -3.96}, {"member": "H", "note": "At mid-gap HSE06 has the charge +2 when bare, and +3 with the passivant. In HSE06's charge +3 the passivant has left the vacancy's neighbours, and bonds only to O268. The stack's own O268 lies within 1.2 Å of the vacant site, so that charge's energies and levels aren't those of an open vacancy. In HSE06's charge +2 the passivant has left the vacancy's neighbours, and bonds only to O268. That charge's energies and levels are those of the open vacancy with the passivant beside it. In HSE06's charge +1 the passivant has left the vacancy's neighbours, and bonds only to O268. That charge's energies and levels are those of the open vacancy with the passivant beside it. Bare: In HSE06's charge +2 every held start rebonded, so that the defect left the site at which it was made, or spread into the glass. A level to a charge that stayed includes that rearrangement, which needn't be undone when the carrier returns. With the passivant: In r²SCAN charge +3 lies 0.31 eV lower, by its relaxation alone, once the defect has moved to a site nearby, which isn't counted here. With the passivant: In HSE06 these atoms have left their sites in the clean stack, by up to 2.8 Å: in charge +3, O104 and O268. The energies and levels of such a charge include that rearrangement. With the passivant: In charge +3 the atoms ended in different forms in HSE06 and r²SCAN, so part of their difference is one of structure. With the passivant: In HSE06's charge +3 the stack has rebonded well beyond the defect, and an atom over 5 Å away has moved by over 1 Å. Its energy and levels include that rearrangement."}, {"member": "N", "note": "At mid-gap HSE06 has the charge +2 when bare, and +5 with the passivant. Bare: In HSE06's charge +2 every held start rebonded, so that the defect left the site at which it was made, or spread into the glass. A level to a charge that stayed includes that rearrangement, which needn't be undone when the carrier returns. With the passivant: In HSE06 these atoms have left their sites in the clean stack, by up to 3.0 Å: in charge +5, +4 and +3, In40 and O138; in charge +2, O138. The energies and levels of such a charge include that rearrangement. With the passivant: In charge +1 the atoms ended in different forms in HSE06 and r²SCAN, so part of their difference is one of structure. With the passivant: In HSE06's charge +5, +4 and +3 the stack has rebonded well beyond the defect, and an atom over 5 Å away has moved by over 1 Å. Its energy and levels include that rearrangement. With the passivant: In HSE06 the far atoms' potential fits the model of charge +5 poorly, so its correction is less sure.", "r²SCAN": 1.43}]}, {"quantity": "the level +4/+3 with the passivant, in eV over the valence edge of amorphous In₃GaZn₂O₈", "methods_and_checks": ["Plane-wave PAW DFT, with waves that fade out about a cutoff of 510 eV and end at 561, the one k-point (¼, ¼, ¼) and 0.01 eV of Gaussian smearing. The meta-GGA r²SCAN and the screened hybrid HSE06 each relaxed all the atoms, at a fixed lattice. The learned potential PET-MAD proposed the forms. Each defect is in its lowest held charge, and a group such as OH is whole unless a note says otherwise. A layer's band edges are calculated apart, in the same functional on a k-mesh, and lined up by the potential at its inner atoms. They are the bulk material's, and lack a thin layer's confinement, though a monolayer's are those of the lone sheet. A crystal's have r²SCAN's shift from spin–orbit coupling, which nothing else has, and a glass's lie in the tails of its bands. Against 10 measured activation energies of H₂'s reaction with dangling bonds and of the H's loss, with zero-point terms, HSE06 was 0.35 eV off on average (16% of their size). That missed our marks, but beat predicting no change between like cases. The others' mean misses were: HISS 0.36 eV (17%), r²SCAN 0.39 eV (18%). At the Si and Ge of a channel, its barriers counted from H₂ in the gas were on average 0.33 eV too low (21%), and its energies to free an H atom 0.48 eV too high (18%). Some of the measured barriers count from H₂ dissolved in the oxide, which could move that first error by 0.1 eV (6%) either way. Those are all in Si, SiGe, SiC or SiO₂, and no other material's, passivant's or step's energy was checked. r²SCAN's anharmonic X–H stretches were on average 2.6% from 12 measured ones, some of them on free surfaces. That failed our check, as it did no better between like cases than predicting no change. Against 10 measured levels of dangling bonds at Si and SiC under SiO₂, HSE06 was 0.58 eV off on average (28% of the gap). That failed our check, as it did no better between like cases than predicting no change. On Si its +1/0 levels were on average 0.31 eV too low (28%), and its 0/−1 levels 0.13 eV too high (12%). On SiC those of a C adatom over a second-layer C, which may not be the measured centre, were 2.01 eV too high (62%). Against 46 measured levels of main-group defects in bulk crystals, placed in the middle of such stacks' channels, HSE06 gave a value for 43, and was 0.13 eV off on average (7% of the gap). That missed our marks, but beat predicting no change between like cases. Against 24 measured levels of transition metals placed likewise, HSE06 was 0.18 eV off on average (13% of the gap). That passed our check. Against 9 measured levels in insulators, which are less surely assigned, HSE06 gave a value for 7, and was 0.54 eV off on average (8% of the insulator's calculated gap), mostly too low. That missed our marks, but beat predicting no change between like cases. Against 36 measured valence offsets at insulators, HSE06 was 0.73 eV off on average (36% of their size), mostly too low. That missed our marks, but beat predicting no change between like cases. HSE06's isotropic hyperfine couplings were a median of 22% from 9 measured ones. That missed our marks, but beat predicting no change between like cases."], "members": [{"member": "2 H", "note": "In HSE06's charge +4 the passivant has left the vacancy's neighbours, and bonds only to O138 and O268. That charge's energies and levels are those of the open vacancy with the passivant beside it. In HSE06's charge +3 the passivant has left the vacancy's neighbours, and bonds only to O138 and O268. That charge's energies and levels are those of the open vacancy with the passivant beside it. In HSE06's charge +2 the passivant has left the vacancy's neighbours, and bonds only to O138 and O268. That charge's energies and levels are those of the open vacancy with the passivant beside it. Bare: In HSE06's charge +2 every held start rebonded, so that the defect left the site at which it was made, or spread into the glass. A level to a charge that stayed includes that rearrangement, which needn't be undone when the carrier returns. With the passivant: In HSE06 these atoms have left their sites in the clean stack, by up to 2.0 Å: in charge +4, +3 and +2, In3. The energies and levels of such a charge include that rearrangement.", "HSE06": 1.3, "HISS": 1.72, "TASK": 0.26, "r²SCAN": 0.36}, {"member": "N", "note": "In HSE06 these two charges are never the lowest together. Bare: In HSE06's charge +2 every held start rebonded, so that the defect left the site at which it was made, or spread into the glass. A level to a charge that stayed includes that rearrangement, which needn't be undone when the carrier returns. With the passivant: In HSE06 these atoms have left their sites in the clean stack, by up to 3.0 Å: in charge +5, +4 and +3, In40 and O138; in charge +2, O138. The energies and levels of such a charge include that rearrangement. With the passivant: In charge +1 the atoms ended in different forms in HSE06 and r²SCAN, so part of their difference is one of structure. With the passivant: In HSE06's charge +5, +4 and +3 the stack has rebonded well beyond the defect, and an atom over 5 Å away has moved by over 1 Å. Its energy and levels include that rearrangement. With the passivant: In HSE06 the far atoms' potential fits the model of charge +5 poorly, so its correction is less sure."}]}, {"quantity": "the level +3/+2 with the passivant, in eV over the valence edge of amorphous In₃GaZn₂O₈", "methods_and_checks": ["Plane-wave PAW DFT, with waves that fade out about a cutoff of 510 eV and end at 561, the one k-point (¼, ¼, ¼) and 0.01 eV of Gaussian smearing. The meta-GGA r²SCAN and the screened hybrid HSE06 each relaxed all the atoms, at a fixed lattice. The learned potential PET-MAD proposed the forms. Each defect is in its lowest held charge, and a group such as OH is whole unless a note says otherwise. A layer's band edges are calculated apart, in the same functional on a k-mesh, and lined up by the potential at its inner atoms. They are the bulk material's, and lack a thin layer's confinement, though a monolayer's are those of the lone sheet. A crystal's have r²SCAN's shift from spin–orbit coupling, which nothing else has, and a glass's lie in the tails of its bands. Against 10 measured activation energies of H₂'s reaction with dangling bonds and of the H's loss, with zero-point terms, HSE06 was 0.35 eV off on average (16% of their size). That missed our marks, but beat predicting no change between like cases. The others' mean misses were: HISS 0.36 eV (17%), r²SCAN 0.39 eV (18%). At the Si and Ge of a channel, its barriers counted from H₂ in the gas were on average 0.33 eV too low (21%), and its energies to free an H atom 0.48 eV too high (18%). Some of the measured barriers count from H₂ dissolved in the oxide, which could move that first error by 0.1 eV (6%) either way. Those are all in Si, SiGe, SiC or SiO₂, and no other material's, passivant's or step's energy was checked. r²SCAN's anharmonic X–H stretches were on average 2.6% from 12 measured ones, some of them on free surfaces. That failed our check, as it did no better between like cases than predicting no change. Against 10 measured levels of dangling bonds at Si and SiC under SiO₂, HSE06 was 0.58 eV off on average (28% of the gap). That failed our check, as it did no better between like cases than predicting no change. On Si its +1/0 levels were on average 0.31 eV too low (28%), and its 0/−1 levels 0.13 eV too high (12%). On SiC those of a C adatom over a second-layer C, which may not be the measured centre, were 2.01 eV too high (62%). Against 46 measured levels of main-group defects in bulk crystals, placed in the middle of such stacks' channels, HSE06 gave a value for 43, and was 0.13 eV off on average (7% of the gap). That missed our marks, but beat predicting no change between like cases. Against 24 measured levels of transition metals placed likewise, HSE06 was 0.18 eV off on average (13% of the gap). That passed our check. Against 9 measured levels in insulators, which are less surely assigned, HSE06 gave a value for 7, and was 0.54 eV off on average (8% of the insulator's calculated gap), mostly too low. That missed our marks, but beat predicting no change between like cases. Against 36 measured valence offsets at insulators, HSE06 was 0.73 eV off on average (36% of their size), mostly too low. That missed our marks, but beat predicting no change between like cases. HSE06's isotropic hyperfine couplings were a median of 22% from 9 measured ones. That missed our marks, but beat predicting no change between like cases."], "members": [{"member": "2 H", "note": "In HSE06's charge +4 the passivant has left the vacancy's neighbours, and bonds only to O138 and O268. That charge's energies and levels are those of the open vacancy with the passivant beside it. In HSE06's charge +3 the passivant has left the vacancy's neighbours, and bonds only to O138 and O268. That charge's energies and levels are those of the open vacancy with the passivant beside it. In HSE06's charge +2 the passivant has left the vacancy's neighbours, and bonds only to O138 and O268. That charge's energies and levels are those of the open vacancy with the passivant beside it. Bare: In HSE06's charge +2 every held start rebonded, so that the defect left the site at which it was made, or spread into the glass. A level to a charge that stayed includes that rearrangement, which needn't be undone when the carrier returns. With the passivant: In HSE06 these atoms have left their sites in the clean stack, by up to 2.0 Å: in charge +4, +3 and +2, In3. The energies and levels of such a charge include that rearrangement.", "HSE06": 1.63, "HISS": 2.15, "TASK": 0.93, "r²SCAN": 0.77}, {"member": "H", "note": "In HSE06 these two charges are never the lowest together. In HSE06's charge +3 the passivant has left the vacancy's neighbours, and bonds only to O268. The stack's own O268 lies within 1.2 Å of the vacant site, so that charge's energies and levels aren't those of an open vacancy. In HSE06's charge +2 the passivant has left the vacancy's neighbours, and bonds only to O268. That charge's energies and levels are those of the open vacancy with the passivant beside it. In HSE06's charge +1 the passivant has left the vacancy's neighbours, and bonds only to O268. That charge's energies and levels are those of the open vacancy with the passivant beside it. Bare: In HSE06's charge +2 every held start rebonded, so that the defect left the site at which it was made, or spread into the glass. A level to a charge that stayed includes that rearrangement, which needn't be undone when the carrier returns. With the passivant: In r²SCAN charge +3 lies 0.31 eV lower, by its relaxation alone, once the defect has moved to a site nearby, which isn't counted here. With the passivant: In HSE06 these atoms have left their sites in the clean stack, by up to 2.8 Å: in charge +3, O104 and O268. The energies and levels of such a charge include that rearrangement. With the passivant: In charge +3 the atoms ended in different forms in HSE06 and r²SCAN, so part of their difference is one of structure. With the passivant: In HSE06's charge +3 the stack has rebonded well beyond the defect, and an atom over 5 Å away has moved by over 1 Å. Its energy and levels include that rearrangement."}, {"member": "N", "note": "In HSE06 these two charges are never the lowest together. Bare: In HSE06's charge +2 every held start rebonded, so that the defect left the site at which it was made, or spread into the glass. A level to a charge that stayed includes that rearrangement, which needn't be undone when the carrier returns. With the passivant: In HSE06 these atoms have left their sites in the clean stack, by up to 3.0 Å: in charge +5, +4 and +3, In40 and O138; in charge +2, O138. The energies and levels of such a charge include that rearrangement. With the passivant: In charge +1 the atoms ended in different forms in HSE06 and r²SCAN, so part of their difference is one of structure. With the passivant: In HSE06's charge +5, +4 and +3 the stack has rebonded well beyond the defect, and an atom over 5 Å away has moved by over 1 Å. Its energy and levels include that rearrangement. With the passivant: In HSE06 the far atoms' potential fits the model of charge +5 poorly, so its correction is less sure."}]}, {"quantity": "the level +2/+1 with the passivant, in eV over the valence edge of amorphous In₃GaZn₂O₈", "methods_and_checks": ["Plane-wave PAW DFT, with waves that fade out about a cutoff of 510 eV and end at 561, the one k-point (¼, ¼, ¼) and 0.01 eV of Gaussian smearing. The meta-GGA r²SCAN and the screened hybrid HSE06 each relaxed all the atoms, at a fixed lattice. The learned potential PET-MAD proposed the forms. Each defect is in its lowest held charge, and a group such as OH is whole unless a note says otherwise. A layer's band edges are calculated apart, in the same functional on a k-mesh, and lined up by the potential at its inner atoms. They are the bulk material's, and lack a thin layer's confinement, though a monolayer's are those of the lone sheet. A crystal's have r²SCAN's shift from spin–orbit coupling, which nothing else has, and a glass's lie in the tails of its bands. Against 10 measured activation energies of H₂'s reaction with dangling bonds and of the H's loss, with zero-point terms, HSE06 was 0.35 eV off on average (16% of their size). That missed our marks, but beat predicting no change between like cases. The others' mean misses were: HISS 0.36 eV (17%), r²SCAN 0.39 eV (18%). At the Si and Ge of a channel, its barriers counted from H₂ in the gas were on average 0.33 eV too low (21%), and its energies to free an H atom 0.48 eV too high (18%). Some of the measured barriers count from H₂ dissolved in the oxide, which could move that first error by 0.1 eV (6%) either way. Those are all in Si, SiGe, SiC or SiO₂, and no other material's, passivant's or step's energy was checked. r²SCAN's anharmonic X–H stretches were on average 2.6% from 12 measured ones, some of them on free surfaces. That failed our check, as it did no better between like cases than predicting no change. Against 10 measured levels of dangling bonds at Si and SiC under SiO₂, HSE06 was 0.58 eV off on average (28% of the gap). That failed our check, as it did no better between like cases than predicting no change. On Si its +1/0 levels were on average 0.31 eV too low (28%), and its 0/−1 levels 0.13 eV too high (12%). On SiC those of a C adatom over a second-layer C, which may not be the measured centre, were 2.01 eV too high (62%). Against 46 measured levels of main-group defects in bulk crystals, placed in the middle of such stacks' channels, HSE06 gave a value for 43, and was 0.13 eV off on average (7% of the gap). That missed our marks, but beat predicting no change between like cases. Against 24 measured levels of transition metals placed likewise, HSE06 was 0.18 eV off on average (13% of the gap). That passed our check. Against 9 measured levels in insulators, which are less surely assigned, HSE06 gave a value for 7, and was 0.54 eV off on average (8% of the insulator's calculated gap), mostly too low. That missed our marks, but beat predicting no change between like cases. Against 36 measured valence offsets at insulators, HSE06 was 0.73 eV off on average (36% of their size), mostly too low. That missed our marks, but beat predicting no change between like cases. HSE06's isotropic hyperfine couplings were a median of 22% from 9 measured ones. That missed our marks, but beat predicting no change between like cases."], "members": [{"member": "H", "note": "In HSE06 these two charges are never the lowest together. In HSE06's charge +3 the passivant has left the vacancy's neighbours, and bonds only to O268. The stack's own O268 lies within 1.2 Å of the vacant site, so that charge's energies and levels aren't those of an open vacancy. In HSE06's charge +2 the passivant has left the vacancy's neighbours, and bonds only to O268. That charge's energies and levels are those of the open vacancy with the passivant beside it. In HSE06's charge +1 the passivant has left the vacancy's neighbours, and bonds only to O268. That charge's energies and levels are those of the open vacancy with the passivant beside it. Bare: In HSE06's charge +2 every held start rebonded, so that the defect left the site at which it was made, or spread into the glass. A level to a charge that stayed includes that rearrangement, which needn't be undone when the carrier returns. With the passivant: In r²SCAN charge +3 lies 0.31 eV lower, by its relaxation alone, once the defect has moved to a site nearby, which isn't counted here. With the passivant: In HSE06 these atoms have left their sites in the clean stack, by up to 2.8 Å: in charge +3, O104 and O268. The energies and levels of such a charge include that rearrangement. With the passivant: In charge +3 the atoms ended in different forms in HSE06 and r²SCAN, so part of their difference is one of structure. With the passivant: In HSE06's charge +3 the stack has rebonded well beyond the defect, and an atom over 5 Å away has moved by over 1 Å. Its energy and levels include that rearrangement.", "HSE06": 1.31, "HISS": 1.91, "TASK": 0.52, "r²SCAN": 0.47}, {"member": "N", "note": "In HSE06 these two charges are never the lowest together. Bare: In HSE06's charge +2 every held start rebonded, so that the defect left the site at which it was made, or spread into the glass. A level to a charge that stayed includes that rearrangement, which needn't be undone when the carrier returns. With the passivant: In HSE06 these atoms have left their sites in the clean stack, by up to 3.0 Å: in charge +5, +4 and +3, In40 and O138; in charge +2, O138. The energies and levels of such a charge include that rearrangement. With the passivant: In charge +1 the atoms ended in different forms in HSE06 and r²SCAN, so part of their difference is one of structure. With the passivant: In HSE06's charge +5, +4 and +3 the stack has rebonded well beyond the defect, and an atom over 5 Å away has moved by over 1 Å. Its energy and levels include that rearrangement. With the passivant: In HSE06 the far atoms' potential fits the model of charge +5 poorly, so its correction is less sure.", "HISS": 2.62, "r²SCAN": 1.17}]}]}